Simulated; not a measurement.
{"formula": "Hf3TaN", "space_group": "Pm-3m", "property": "relaxed structure and formation energy", "method": {"name": "r²SCAN", "program": "dft", "known_error": "On compounds other than oxides and halides in our tests, it missed measured formation enthalpies by 0.06 eV per atom and volumes by 1.6% on average. Its competing phases and elements may have used any of our builds. Put on one zero, their energies agreed within 0.13 meV per atom in nine of ten, but about one magnetic run in fifty ended in another state."}, "notes": ["A learned potential took the relaxation's first steps, and DFT finished it. No distortion of lower symmetry was looked for, except any that an order of spins or orbitals brings, so the crystal may be unstable against one.", "The values with spin–orbit coupling rest on a further run, with no atom moved. All the others leave it out.", "The hull is built from a list of measured and predicted phases of these elements, in the same method. Most of those were relaxed by a learned potential and then loosely by DFT, which in a few left the potential's cell as it was.", "In our tests the cohesive energies of 22 transition metals missed by 0.4 eV per atom on average, and a compound carries its elements' errors in proportion.", "The states at the Fermi level are averaged over about 0.1 eV.", "The formation energy is relative to hcp Hf, bcc Ta and N₂ molecules.", "Our list of phases has no other structure of this formula, so none was compared."], "values": {"formation_energy_eV_per_atom": -0.761, "energy_above_hull_meV_per_atom": 82, "cohesive_energy_eV_per_atom": 7.13, "band_gap_eV": 0.0, "states_at_fermi_level_per_eV_per_atom": 0.5, "unenhanced_sommerfeld_coefficient_mJ_per_K2_per_mol_of_atoms": 1.18, "density_g_per_cm3": 13.86, "volume_Å3_per_atom": 17.5, "magnetic_order": "none", "formation_energy_with_spin_orbit_eV_per_atom": -0.763, "band_gap_with_spin_orbit_eV": 0.0, "states_at_fermi_level_with_spin_orbit_per_eV_per_atom": 0.51, "dimensions_of_bonding": 3, "is_polar": false, "nearest_neighbours_Å": {"Hf–N": 2.22, "Hf–Ta": 3.14}, "neighbours": {"Hf": "2 N at 2.22 Å (180° apart), 8 Hf at 3.14 Å and 4 Ta at 3.14 Å", "Ta": "12 Hf at 3.14 Å [cuboctahedron]", "N": "6 Hf at 2.22 Å [NHf₆ octahedron]"}, "lowest_mixture_of_other_formulas": [{"formula": "Hf3N", "space_group": "P6_322", "share_of_atoms": 0.8, "formation_energy_eV_per_atom": -1.051, "structure_is_from": "Alexandria"}, {"formula": "Ta", "space_group": "P-42_1m", "share_of_atoms": 0.2, "formation_energy_eV_per_atom": -0.01, "lies_below_the_elements_reference": true, "structure_is_from": "the Materials Project"}], "energy_above_that_mixture_meV_per_atom": 82}, "structure": {"cell": {"a": 4.44}, "sites": [["Hf", "3c", 0, 0.5, 0.5], ["Ta", "1a", 0, 0, 0], ["N", "1b", 0.5, 0.5, 0.5]], "relaxed_in": "r²SCAN", "before_relaxation": {"source": "a calculated one from the Alexandria database", "space_group": "Pm-3m", "cell": {"a": 4.45}, "sites": [["Hf", "3c", 0, 0.5, 0.5], ["Ta", "1a", 0, 0, 0], ["N", "1b", 0.5, 0.5, 0.5]]}}, "notes_on_the_results": {"notes": ["No lower state came from starting with parallel or opposed spins."]}, "run_times": {"relaxation_and_ground_state": ["The learned potential PET-MAD, first guess at the structure, which DFT may not use (5 atoms): 16 s on 4 vCPUs (AMD EPYC).", "r²SCAN single point, 15 runs: from 5 s (5 atoms, 500 k-points, light settings) to 18 s (10 atoms, 250 k-points, spin-polarised, light settings) on 4 vCPUs (AMD EPYC), summing to 2.6 min.", "r²SCAN relaxation (5 atoms, 500 k-points, 3 steps): 8 s on 4 vCPUs (AMD EPYC).", "r²SCAN single point with band energies (5 atoms, 500 k-points, bands at 118 k-points): 12 s on 4 vCPUs (AMD EPYC).", "r²SCAN single point with density of states (5 atoms, 256 k-points, 2,048-point k-mesh for the density of states): 9 s on 4 vCPUs (AMD EPYC).", "r²SCAN+SOC single point with density of states (5 atoms, 256 k-points, 2,048-point k-mesh for the density of states): 12 s on 16 vCPUs (AMD EPYC).", "Together these used 17 vCPU-minutes."]}}